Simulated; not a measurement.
{"formula": "Ta5Sb4", "space_group": "I4/m", "property": "orbital make-up of the electronic states", "method": {"name": "r²SCAN, with Löwdin's projections of the states", "program": "our DFT code", "known_error": "In our tests on 61 crystals, our DFT code and VASP agreed within 0.05 eV on a centre and 1 point on a share nine times in ten, but another choice of orbitals often changes a share by 10 to 60% of itself, and typically moves a centre by 0.1 eV, or by 0.3 for an early metal's d and 0.7 for a metal's p."}, "notes": ["Our DFT code projects the states on free atoms' orbitals, made orthogonal by Löwdin's method, and our own script averages over energy, so counts and shares are approximate.", "A shell's centre is the mean energy of the middle 80% of its filled states, over all its element's atoms, and its marks are the means around their 10% and 90% points. Its count includes its share of the bonds, so a formally empty shell has one too.", "Energies are from the Fermi level, and states are counted down to −17 eV. A shell may have gaps between its marks, so its centre is a mean and needn't be a level. Weight in a distant band can pull a mark far out, and the centre too.", "Densities of states are of both spins, and are converged to about 5%, except beside narrow peaks and in dips. Those at the Fermi level are averaged over about 0.1 eV, so beside a steep edge they take in its tail.", "The rest of the states lies in shells that aren't named, such as most elements' outer s, or in no orbital, as between the atoms. Most metals' empty p shells aren't projected on, so their neighbours' counts and shares take in part of that weight.", "These states are calculated without spin–orbit coupling, which would split Sb 5p and Ta 5d."], "caution": "The crystal's structure or ground state is in some doubt; see the notes after the results.", "structure": {"cell": {"a": 10.311, "c": 3.565}, "sites": [["Ta", "2a", 0, 0, 0], ["Ta", "8h", 0.3125, 0.3729, 0], ["Sb", "8h", 0.0535, 0.2941, 0]], "relaxed_in": "r²SCAN", "starting_structure": "a measured one from the Crystallography Open Database"}, "values": {"filled_shells": {"Ta 5d": {"electrons_per_atom": 4.2, "centre_eV": -2.34, "lower_mark_eV": -6.0, "upper_mark_eV": -0.7}, "Sb 5s": {"electrons_per_atom": 1.6, "centre_eV": -9.92, "lower_mark_eV": -11.5, "upper_mark_eV": -4.5}, "Sb 5p": {"electrons_per_atom": 3.4, "centre_eV": -3.67, "lower_mark_eV": -6.3, "upper_mark_eV": -1.5}}, "states_at_the_fermi_level_per_eV_per_atom": 0.39, "mean_states_per_eV_per_atom_in_ranges_from_the_fermi_level": {"−1.5 to 0 eV": 0.65, "−0.3 to 0 eV": 0.33, "0 to 0.3 eV": 0.38, "0 to 1.5 eV": 0.48}, "shares_at_the_fermi_level_percent": {"Ta 5d": 81, "Sb 5p": 12, "Sb 5s": 2, "the rest": 6}, "states_at_the_fermi_level_per_eV_per_atom_of_its_element": {"Ta 5d": 0.57, "Sb 5s": 0.015, "Sb 5p": 0.1}}, "ground_state": {"method": "r²SCAN", "program": "our DFT code", "energy_above_hull_meV_per_atom": 0, "magnetic_order": "none"}, "notes_on_the_results": {"notes": ["Within 1.5 eV of the Fermi level the density of states, per eV and atom and averaged over about 0.1 eV, is highest (1.10) at −1.40 eV. Within 1.5 eV of the Fermi level it is lowest (0.32) at −0.15 eV.", "The remaining notes are on the crystal's structure and ground state.", "Learned potentials relaxed some other structures of this formula and put them higher, and DFT didn't calculate them, so one may still be lower."]}, "run_times": {"this_property": ["Our DFT code, r²SCAN single point with density of states (9 atoms, 11×11×11 k-mesh, 19×19×19 k-mesh for the density of states): 89 s on 16 vCPUs (Intel Xeon)."]}}